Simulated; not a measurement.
{"formula": "CaCu2O4", "space_group": "Pbcm", "property": "relaxed structure and formation energy", "method": {"name": "r²SCAN", "program": "dft", "known_error": "On oxides and halides in our tests, it missed measured formation enthalpies by 0.07 eV per atom and volumes by 1% on average. Its competing phases and elements may have used any of our builds. Put on one zero, their energies agreed within 0.13 meV per atom in nine of ten, but about one magnetic run in fifty ended in another state."}, "notes": ["A learned potential took the relaxation's first steps, and DFT finished it. No distortion of lower symmetry was looked for, except any that an order of spins or orbitals brings, so the crystal may be unstable against one.", "The hull is built from a list of measured and predicted phases of these elements, in the same method. Most of those were relaxed by a learned potential and then loosely by DFT, which in a few left the potential's cell as it was.", "In our tests the cohesive energies of 22 transition metals missed by 0.4 eV per atom on average, and a compound carries its elements' errors in proportion.", "A label such as O1 counts that element's sites, in the structure's order.", "The formation energy is relative to fcc Ca, fcc Cu and O₂ molecules.", "The relaxed crystal is itself among the listed phases, one from the Materials Project.", "In our tests on oxides and fluorides of Cu or Ag that is beyond divalent, the gap in r²SCAN was typically 45 to 65% narrower than HSE06's, which may itself be too wide."], "values": {"formation_energy_eV_per_atom": -1.478, "energy_above_hull_meV_per_atom": 24, "cohesive_energy_eV_per_atom": 4.51, "band_gap_eV": 0.85, "gap_is_direct": false, "least_direct_gap_eV": 0.91, "density_g_per_cm3": 4.81, "volume_Å3_per_atom": 11.39, "magnetic_order": "none", "dimensions_of_bonding": 3, "is_polar": false, "nearest_neighbours_Å": {"Cu–O": 1.81, "Ca–O": 2.33}, "neighbours": {"Ca": "8 O at 2.33 to 2.56 Å", "Cu": "4 O (1 at 1.81, 1 at 1.82 and 2 at 1.84 Å) [CuO₄ square, angles 81 to 97°]", "O1": "2 Cu at 1.84 Å (113° apart) and 2 Ca at 2.56 Å", "O2": "2 Cu at 1.84 Å (131° apart) and 2 Ca at 2.33 and 2.36 Å", "O3": "2 Cu at 1.81 and 1.82 Å (99° apart) and 2 Ca at 2.37 and 2.46 Å"}, "shortest_distances_of_other_pairs_Å": {"Cu–Cu": 2.76, "Ca–Cu": 3.3, "Ca–Ca": 3.41}, "lowest_mixture_of_other_formulas": [{"formula": "Ca2Cu2O5", "space_group": "Pna2_1", "share_of_atoms": 0.643, "formation_energy_eV_per_atom": -1.87, "structure_is_from": "the Materials Project"}, {"formula": "Cu3O4", "space_group": "P2_1/c", "share_of_atoms": 0.333, "formation_energy_eV_per_atom": -0.668, "structure_is_by_analogy": true}, {"formula": "O2", "space_group": "C2/m", "share_of_atoms": 0.024, "formation_energy_eV_per_atom": -0.028, "structure_is_from": "the Materials Project"}], "energy_above_that_mixture_meV_per_atom": -53}, "structure": {"cell": {"a": 3.409, "b": 10.147, "c": 9.22}, "sites": [["Ca", "4d", 0.0969, 0.1551, 0.25], ["Cu", "8e", 0.368, 0.6123, 0.5688], ["O", "4c", 0.9297, 0.25, 0], ["O", "4d", 0.3972, 0.8133, 0.25], ["O", "8e", 0.3854, 0.542, 0.1121]], "relaxed_in": "r²SCAN", "before_relaxation": {"source": "a calculated one from the Alexandria database", "space_group": "Pbcm", "cell": {"a": 3.469, "b": 10.361, "c": 9.311}, "sites": [["Ca", "4d", 0.0871, 0.1552, 0.25], ["Cu", "8e", 0.3763, 0.6127, 0.5694], ["O", "4c", 0.9152, 0.25, 0], ["O", "4d", 0.4085, 0.8116, 0.25], ["O", "8e", 0.394, 0.5434, 0.1129]]}}, "notes_on_the_results": {"notes": ["Through its 8 O, Ca shares faces with 2 Ca, edges with 4 Cu, and corners with 2 Ca and 8 Cu. Through its 4 O, Cu shares edges with 2 Ca and 1 Cu, and corners with 4 Ca and 2 Cu (Cu–O–Cu 113 to 131°).", "The crystal lies 24 meV per atom above another structure of this formula, one from the Materials Project in space group I4_1/a. That structure has a formation energy of −1.502 eV per atom and 10.9 Å³ per atom, and is listed with 14 atoms in its primitive cell. On its own mesh of k-points, that structure's gap is 1.0 eV in r²SCAN (a full calculation, which looks between those k-points, may find it up to 1 eV narrower, or closed).", "No lower state came from starting with parallel or opposed spins.", "The band gap is indirect, from Γ to a point near k = (0.24, 0, 0). The least direct gap lies at Γ. Here k is in the reciprocal axes of the conventional cell."]}, "run_times": {"relaxation_and_ground_state": ["The learned potential PET-MAD, first guess at the structure, which DFT may not use (28 atoms): 16 s on 4 vCPUs (AMD EPYC).", "r²SCAN single point, 3 runs (28 atoms): from 14 s (40 k-points, light settings) to 44 s (40 k-points, spin-polarised, light settings) on 4 vCPUs (AMD EPYC), summing to 89 s.", "r²SCAN single point, 2 runs (28 atoms): 13 s (128 k-points) and 14 s (126 k-points) on 16 vCPUs (AMD EPYC).", "r²SCAN relaxation (28 atoms, 72 k-points, 5 steps): 14 s on 16 vCPUs (AMD EPYC).", "r²SCAN single point with band energies, 2 runs (28 atoms, 84 k-points): 10 s (bands at 11 k-points) and 23 s (bands at 95 k-points) on 16 vCPUs (AMD EPYC).", "Together these used 27 vCPU-minutes."]}}